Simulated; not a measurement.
{"formula": "SiP2O7", "space_group": "P2_1/c", "property": "dielectric response", "method": {"name": "r²SCAN perturbation theory, at 0 K", "program": "dft", "known_error": "In our tests against measurements, in r²SCAN, electronic permittivities of main-group and closed-shell compounds were typically 4% too high (65 crystals), and static ones under 20 were 4% off (85, mostly measured at room temperature)."}, "notes": ["The indices and the reflectance, at normal incidence, hold well below the gap and above the vibrations, and the polarisability is by Clausius and Mossotti's relation. A single permittivity is a mean over directions, and the single index and the reflectance follow from the mean electronic permittivity. The principal indices are listed lowest first, and the birefringence is their spread.", "Tensors have x along a and y in the plane of a and b, and a Born tensor is that of the atom at its site's listed position, with a row for each direction of the field. An element's sites are numbered in the structure's order.", "The listed frequencies are harmonic, at Γ and transverse, with each degenerate set given once. Stability away from Γ wasn't calculated.", "The remaining notes are on the crystal's structure and ground state.", "The gap in r²SCAN is typically 20 to 30% too narrow, by our tests."], "structure": {"cell": {"a": 4.729, "b": 12.032, "c": 9.079, "beta": 122.56}, "sites": [["Si", "4e", 0.068, 0.1494, 0.3467], ["P", "4e", 0.3308, 0.6974, 0.5525], ["P", "4e", 0.505, 0.5182, 0.804], ["O", "4e", 0.046, 0.7372, 0.5696], ["O", "4e", 0.1802, 0.0361, 0.262], ["O", "4e", 0.2187, 0.5646, 0.1421], ["O", "4e", 0.2436, 0.6874, 0.3672], ["O", "4e", 0.3515, 0.2363, 0.3358], ["O", "4e", 0.3877, 0.1108, 0.5631], ["O", "4e", 0.417, 0.5731, 0.6256]], "relaxed_in": "r²SCAN", "starting_structure": "a measured one from the Crystallography Open Database"}, "values": {"static_permittivity": 6.02, "electronic_permittivity": 2.61, "ionic_permittivity": 3.41, "refractive_index": 1.62, "principal_refractive_indices": [1.613, 1.618, 1.619], "birefringence": 0.006, "reflectance_below_the_gap": 0.056, "electronic_polarisability_Å3_per_formula_unit": 9.08, "static_permittivity_tensor": [[5.94, 0, -0.1], [0, 6.23, 0], [-0.1, 0, 5.9]], "electronic_permittivity_tensor": [[2.61, 0, -0.01], [0, 2.62, 0], [-0.01, 0, 2.61]], "born_charges_e": [{"site": "Si", "mean": 4.39, "tensor": [[4.62, -0.2, -0.51], [0.17, 4.3, -0.29], [0.49, -0.19, 4.25]]}, {"site": "P1", "mean": 3.81, "tensor": [[3.61, 0.31, 0.22], [-0.2, 3.89, 0.28], [-0.36, -0.44, 3.94]]}, {"site": "P2", "mean": 3.7, "tensor": [[3.61, -0.15, 0.28], [0.27, 3.86, -0.59], [-0.26, 0.11, 3.64]]}, {"site": "O1", "mean": -1.69, "tensor": [[-2.24, 0.68, 0.28], [0.83, -1.68, -0.26], [0.21, -0.16, -1.16]]}, {"site": "O2", "mean": -1.67, "tensor": [[-2.1, 0.76, -0.01], [0.83, -1.74, -0.06], [-0.03, -0.05, -1.16]]}, {"site": "O3", "mean": -1.74, "tensor": [[-2.24, 0.94, -0.2], [0.89, -1.89, 0.2], [-0.13, 0.06, -1.08]]}, {"site": "O4", "mean": -1.74, "tensor": [[-1.17, -0.06, 0.14], [0, -1.14, -0.45], [0.19, -0.33, -2.9]]}, {"site": "O5", "mean": -1.69, "tensor": [[-2.06, -0.77, -0.38], [-0.79, -1.71, -0.34], [-0.32, -0.17, -1.29]]}, {"site": "O6", "mean": -1.67, "tensor": [[-1.12, 0.02, -0.04], [0.01, -1.64, 0.61], [-0.06, 0.81, -2.26]]}, {"site": "O7", "mean": -1.72, "tensor": [[-0.91, -0.15, 0.21], [-0.18, -2.25, 1.09], [0.27, 1.07, -1.99]]}], "infrared_active_frequencies_cm-1": [135, 146, 157, 178, 202, 226, 239, 250, 263, 277, 298, 318, 338, 338, 363, 374, 378, 392, 394, 415, 432, 437, 444, 446, 469, 473, 482, 493, 493, 511, 531, 552, 573, 596, 608, 622, 638, 669, 673, 699, 729, 752, 765, 1006, 1018, 1090, 1095, 1111, 1120, 1131, 1133, 1158, 1161, 1180, 1196, 1302, 1304], "permittivity_that_each_adds": [0.01, 0.0, 0.01, 0.0, 0.0, 0.0, 0.0, 0.01, 0.0, 0.01, 0.01, 0.02, 0.01, 0.01, 0.01, 0.03, 0.03, 0.01, 0.03, 0.18, 0.21, 0.04, 0.36, 0.04, 0.05, 0.1, 0.47, 0.4, 0.36, 0.0, 0.02, 0.03, 0.08, 0.05, 0.02, 0.01, 0.0, 0.02, 0.03, 0.06, 0.0, 0.01, 0.01, 0.12, 0.1, 0.0, 0.0, 0.0, 0.02, 0.03, 0.1, 0.01, 0.1, 0.09, 0.06, 0.0, 0.01], "other_optical_frequencies_cm-1": [94, 105, 117, 142, 172, 182, 189, 203, 215, 229, 243, 256, 271, 306, 309, 322, 336, 352, 370, 386, 394, 396, 427, 428, 435, 442, 466, 471, 472, 475, 507, 517, 517, 538, 569, 571, 607, 608, 620, 654, 664, 705, 708, 722, 784, 789, 999, 1029, 1092, 1101, 1106, 1117, 1122, 1134, 1145, 1162, 1169, 1209, 1212, 1284], "highest_polar_longitudinal_frequency_cm-1": 1330}, "measured": ["Measured on SiP2O7 (cubic, Pa-3): highest zone-centre phonon 1234 cm⁻¹ (polycrystal, Ag mode, Raman spectroscopy)."], "ground_state": {"method": "r²SCAN", "program": "dft", "energy_above_hull_meV_per_atom": 0, "magnetic_order": "none"}, "notes_on_the_results": {"notes": ["Of the 3.41 that the ions add to the mean permittivity, 0.47 comes from the vibration at 482 cm⁻¹ (kinetic energy 64% O, 22% Si and 14% P), 0.40 from that at 493 cm⁻¹ (61% O and 29% P) and 0.36 from that at 444 cm⁻¹ (53% O, 34% Si and 13% P). The lowest vibration that adds 0.1 or more is at 415 cm⁻¹ (60% O and 30% Si), and adds 0.18. The polar vibrations' mean frequency, weighted by what each adds and taken over inverse squares, is 517 cm⁻¹. That leaves out those under 374 cm⁻¹, which together add only 0.09.", "The lowest optical vibration's kinetic energy is 86% O, and the highest one's 66% O and 34% P.", "The structure's symmetry forbids piezoelectricity."]}, "run_times": {"this_property": ["r²SCAN DFPT Γ-point phonons, permittivity and Born charges with their ground state (40 atoms, 24 k-points, further k-points of its own for the field's response): 89 s on 16 vCPUs (AMD EPYC)."]}}